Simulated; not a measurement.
{"series": "4 layers of WS₂, stacked as AbA BcB AbA BcB", "what_changes": "the density of added electrons", "about": "These values are gathered from the members' own records, and the series may have further members that aren't given here. A pair of members is compared in the methods that have both. The methods disagree on it if two put it in opposite orders, each by more than any stated margin, and it's otherwise too close to tell if one is within that margin. Signs are counted likewise. A percentage is null where the mean size is within the margin. Agreement between methods doesn't show that they're right.", "quantities": [{"quantity": "the potential's step in the stack, in mV", "methods_and_checks": ["Plane-wave PAW DFT in VASP, for free-standing layers with static nuclei, each in its method's own structure. Each layer's type of structure is assumed, and it may never have been made in that form. A stacking's letters are its planes' sites from the bottom, with capitals for the anions and a space between layers. A step is the electrostatic potential in the vacuum above less that below. With carriers, r²SCAN+rVV10's steps are 38% off those measured in bilayers over one gate, and mostly too high. The atoms are held."], "members": [{"member": "−3×10¹³ electrons/cm²", "r²SCAN+rVV10": -46.4, "rev-vdW-DF2": -56.7, "rev-vdW-DF2 with spin–orbit coupling": -55.3, "LDA": -82.8}, {"member": "−1×10¹³ electrons/cm²", "r²SCAN+rVV10": -56.8, "rev-vdW-DF2": -65.7, "rev-vdW-DF2 with spin–orbit coupling": -65.1, "LDA": -87.0}, {"member": "−0.3×10¹³ electrons/cm²", "r²SCAN+rVV10": -55.4, "rev-vdW-DF2": -63.4, "rev-vdW-DF2 with spin–orbit coupling": -63.0, "LDA": -83.3}, {"member": "0×10¹³ electrons/cm²", "r²SCAN+rVV10": -53.1, "rev-vdW-DF2": -60.9, "rev-vdW-DF2 with spin–orbit coupling": -60.5, "LDA": -80.5}, {"member": "+0.3×10¹³ electrons/cm²", "r²SCAN+rVV10": -48.6, "rev-vdW-DF2": -61.2, "rev-vdW-DF2 with spin–orbit coupling": -61.1, "LDA": -80.9}, {"member": "+1×10¹³ electrons/cm²", "r²SCAN+rVV10": -32.8, "rev-vdW-DF2": -56.0, "rev-vdW-DF2 with spin–orbit coupling": -55.2, "LDA": -77.0}, {"member": "+3×10¹³ electrons/cm²", "r²SCAN+rVV10": -17.0, "rev-vdW-DF2": -31.3, "rev-vdW-DF2 with spin–orbit coupling": -28.7, "LDA": -53.0}], "agreement": {"margin": 0.5, "all methods": {"on_each_member's_sign": {"agree": 7, "disagree": 0}, "on_each_pair's_order": {"agree": 16, "disagree": 3, "too_close_to_tell": 2}}, "rev-vdW-DF2 against r²SCAN+rVV10": {"on_each_member's_sign": {"agree": 7, "disagree": 0}, "on_each_pair's_order": {"agree": 20, "disagree": 0, "too_close_to_tell": 1}, "mean_difference": -12.2, "mean_absolute_difference_as_percent_of_the_mean_size": 27.4, "mean_absolute_difference_in_changes_between_members_as_percent_of_their_mean_size": 36.5}, "rev-vdW-DF2 with spin–orbit coupling against r²SCAN+rVV10": {"on_each_member's_sign": {"agree": 7, "disagree": 0}, "on_each_pair's_order": {"agree": 19, "disagree": 1, "too_close_to_tell": 1}, "mean_difference": -11.3, "mean_absolute_difference_as_percent_of_the_mean_size": 25.4, "mean_absolute_difference_in_changes_between_members_as_percent_of_their_mean_size": 34.0}, "LDA against r²SCAN+rVV10": {"on_each_member's_sign": {"agree": 7, "disagree": 0}, "on_each_pair's_order": {"agree": 17, "disagree": 2, "too_close_to_tell": 2}, "mean_difference": -33.5, "mean_absolute_difference_as_percent_of_the_mean_size": 75.6, "mean_absolute_difference_in_changes_between_members_as_percent_of_their_mean_size": 42.7}}}]}